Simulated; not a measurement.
{"formula": "Cs2K4Mg2O5", "space_group": "C2/m", "property": "refractive index and optical absorption", "method": {"name": "r²SCAN by independent particles, moved to HSE06's gap, without excitons, local fields, phonons or spin–orbit coupling", "program": "dft", "known_error": "In our tests on 54 crystals with direct gaps over 1.2 eV, it missed the refractive index measured below the gap by 3% on average, while Abbe numbers were about a quarter too high, and absorption near the edge was often only half the measured."}, "notes": ["The onsets share the error of HSE06's gap. In our tests on 150 semiconductors to which it gave 1 to 4 eV, HSE06 missed the measured gap by 0.3 eV on average, and was up to about 1 eV too narrow in ionic ones.", "The remaining notes are on the crystal's structure and ground state.", "The gap in r²SCAN is typically 20 to 30% too narrow, by our tests."], "structure": {"cell": {"a": 6.942, "b": 11.689, "c": 6.93, "beta": 91.21}, "sites": [["Cs", "4i", 0.3262, 0, 0.3099], ["K", "4g", 0, 0.2362, 0], ["K", "4h", 0, 0.2295, 0.5], ["Mg", "4i", 0.1983, 0, 0.8155], ["O", "2a", 0, 0, 0], ["O", "8j", 0.205, 0.3585, 0.2729]], "relaxed_in": "r²SCAN", "starting_structure": "a calculated one from the Open Quantum Materials Database"}, "values": {"refractive_index_at_long_wavelengths": 1.72, "electronic_permittivity": 2.96, "refractive_index_at_589_nm": 1.77, "refractive_index_at_589_nm_by_polarisation": {"along b": 1.75, "at 36° from c": 1.76, "at 38° from a": 1.8}, "birefringence_at_long_wavelengths": 0.051, "birefringence_at_589_nm": 0.057, "abbe_number": 20, "onset_of_direct_absorption_at_1_per_μm_eV": 3.6, "onset_above_band_gap_eV": 0.28, "onset_of_direct_absorption_at_10_per_μm_eV": 4.25, "direct_absorption_at_589_nm_per_μm": 0, "efficiency_of_an_ideal_solar_cell_0.5_μm_thick_by_direct_absorption_percent": 0.9}, "ground_state": {"method": "r²SCAN", "program": "dft", "energy_above_hull_meV_per_atom": 63, "magnetic_order": "none"}, "notes_on_the_results": {"notes": ["Every transition is moved up by 0.80 eV, which makes the least direct gap 3.35 eV, as in HSE06. The band gap in HSE06 is 3.32 eV, and without phonons nothing is absorbed between the two.", "The transition across r²SCAN's least direct gap, at Γ, is weak: its Kane energy 2|p|²/m is 0.09 eV, as a mean over polarisations. That is summed over the 2 transitions within about 0.03 eV of the lowest. The first transition at that point whose mean Kane energy is 1 eV or more lies 0.22 eV higher.", "Some polarisation reaches 1 per μm at 3.57 eV, and at 3.72 eV all of them do, a spread of 0.15 eV. The first polarisation lies at 29° from a and the last at 30° from c, 90° apart.", "Up to 10 eV, the mean ε₂, smoothed by 0.1 eV, has peaks of 1.4 at 4.7 eV and 3.2 at 6.2 eV."]}, "run_times": {"this_property": ["HSE06 single point with band energies (13 atoms, 32 k-points, bands at 3 k-points): 19 s on 16 vCPUs (Intel Xeon).", "r²SCAN single point with independent-particle optics (13 atoms, 60 k-points, 30-point k-mesh for the optics, 106 bands, k·p interpolation between the k-points): 55 s on 4 vCPUs (Intel Xeon).", "r²SCAN single point with independent-particle optics (13 atoms, 60 k-points, 1 k-point for the optics, 25 empty bands): 18 s on 4 vCPUs (Intel Xeon).", "Together these used 9.9 vCPU-minutes."]}}